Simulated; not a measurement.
{"title": "First ligand exchange, on β-Si₃N₄(0001) with 6.0 NH₂ and 6.0 NH per nm²: CoCp(CO)₂ binds at N–H and loses Cp as CpH", "sort": "first ligand exchange", "process": "Steps of this sort occur in a precursor's half-cycle of atomic layer deposition. These molecules and this surface are one of many combinations that were calculated for comparison, and need not be a working process.", "equation": "N–H* + CoCp(CO)₂ → N–Co(CO)₂* + CpH", "notation": "A star marks what is bound to the surface. Cp is cyclopentadienyl and CO is carbonyl.", "surface": "β-Si₃N₄(0001) with 6.0 NH₂ and 6.0 NH per nm²", "molecules": ["CoCp(CO)₂, dicarbonyl(cyclopentadienyl)cobalt", "CpH, cyclopentadiene"], "series": [{"series": "on several surfaces: CoCp(CO)₂ binds at X–H and loses Cp as CpH", "what_changes": "the surface", "here": "β-Si₃N₄(0001) with 6.0 NH₂ and 6.0 NH per nm²"}, {"series": "on β-Si₃N₄(0001) with 6.0 NH₂ and 6.0 NH per nm²: a precursor of Co binds at N–H and loses Cp as CpH", "what_changes": "the rest of the precursor", "here": "CoCp(CO)₂"}], "method": {"slab": "The slab was cut from the bulk crystal, with five atomic planes. Its lowest layers are held at the bulk's places, and their cut bonds are capped with H. Its top was annealed with the learned potential PET-MAD-S 1.6, and r²SCAN+rVV10 then chose among several forms. The cell has r²SCAN+rVV10's own lattice constants. The crystal's own narrow channels run straight through the slab, to its held back. For this record DFT relaxed all but the 60 held atoms of the slab's 159 (Si₄₅N₆₉H₄₅), in a periodic cell of 13.16 by 13.16 Å at 120° (1.50 nm²) that is 27.5 Å high.", "dft": "Plane-wave PAW DFT in our DFT code, with a cutoff of 540 eV (around which the plane waves fade out), the Γ point alone, Gaussian smearing of 0.01 eV and a dipole correction. Each gas is one molecule in a box, at the same cutoff. Structures were converged on r²SCAN+rVV10's own forces, to 0.03 eV/Å unless a doubt says otherwise, by our optimiser, in which a learned potential only chooses the next point. Each energy is then a single point with a search for lower electronic states, magnetic ones included. The values in HSE06-D3(BJ), rev-vdW-DF2 and RPBE are such single points on r²SCAN+rVV10's structures, and not those methods' own minima or saddles. RPBE has no dispersion term, so can put a state that dispersion binds, as it does a large adsorbed molecule, far too high.", "search": "Paths were searched with the potential PET-MAD (PET-MAD-S 1.6, learned from r²SCAN without spin), with D3(BJ) added. From 18 choices of reacting atoms it relaxed 209 poses with the bonds half made, tried to climb from 32 of them to saddles, and drove the bonds from 20 other starts, and found 40 paths, repeats included. The choices were of these sorts: at an NH₂ bonded to one Si, with that group's own hydrogen; at an NH bonded to two Si, with that group's own hydrogen; at an NH₂ bonded to one Si, with the proton of a neighbour, an NH bonded to two Si; at an NH bonded to two Si, with the proton of a neighbour, an NH₂ bonded to one Si; at an NH bonded to two Si, with that group's own hydrogen, from a start that also touches an NH₂ bonded to one Si; at an NH₂ bonded to one Si, with that group's own hydrogen, from a start that also touches an NH bonded to two Si; at an NH₂ bonded to one Si, with that group's own hydrogen, from a start that also touches an NH₂ bonded to one Si. A second learned potential made 180 further searches for saddles and relaxed 200 poses of the adsorbed gas. The path that is given began as the second potential's proposal. 9 of the lowest paths were then tried in DFT. The record gives one that runs downhill from the gas if there is one, and otherwise the lowest, preferring those without side reactions. Each saddle has a negative curvature in DFT, and was followed down on both sides. A lower path, or another reaction altogether, may exist. Any barrier between the gas and the path's start wasn't searched for in DFT.", "clusters": "A value “on a cluster” is the slab's in HSE06-D3(BJ), plus the named method's less HSE06-D3(BJ)'s on C7H16CoN3O2Si3, which is cut from each structure around the reacting atoms, with H on its 8 cut bonds. A gas is its own cluster. Those runs are our DFT code's, all-electron and scalar-relativistic, with the functionals in x2c-TZVPPall with added diffuse functions, and with no counterpoise correction. Whatever the cluster leaves out, such as most of a molecule's binding by dispersion, stays the hybrid's. As a test of the cut, the change from r²SCAN+rVV10 to HSE06-D3(BJ) in the barrier differs by 0.02 eV between cluster and slab, or 1% of that value.", "zero_point_terms": "They are harmonic, from the vibrations of 19 atoms at and around the reacting bonds, with all the others held. Each is for r²SCAN+rVV10's own states, and needn't suit a method whose value is between others. None is given for a value whose free molecule isn't wholly among those atoms.", "warnings": "The optimiser's points go through the program's interface for dynamics, which can warn of a trajectory's energy whenever the search jumps to an unrelated structure. A real change of electronic state at a given structure shows against its single point, and is then listed as a doubt."}, "known_errors": ["This sort of step missed our check against measurements. Against 4 measured apparent activation energies, of silanes with silica's OH and of water with Al–CH₃, with zero-point terms added, r²SCAN+rVV10 was off by 0.27 eV on average (31% of their mean size), and too low in 2. On the same structures the error was 0.26 eV (30%) in HSE06-D3(BJ), 0.28 eV (33%) in rev-vdW-DF2, 0.48 eV (56%) in RPBE. Of 5 differences over 0.3 eV between those cases, r²SCAN+rVV10 had the right sign in 3, and was off by 0.45 eV (55%) on average. One reference was measured in supercritical CO₂, and one is our slope through two measured rates. No barrier of a metal precursor, or on a nitride, was checked. As a rough test of energies, one molecule's ligand exchanges in r²SCAN+rVV10 released this share of a whole cycle's measured heat, which includes the film's condensation: 72% for Al₂O₃.", "In 97 random steps of this kind, searched with one potential, a second search with twice the tries found a path more than 0.1 eV lower, or one with no barrier, in 16, where barriers averaged 0.9 eV. Three slower ones hadn't ended, and neither search can find a mechanism that wasn't among its routes.", "On our structures, mostly of non-metals, VASP's single points repeated 133 of r²SCAN+rVV10's barriers to 0.008 eV on average (1% of their mean size), and 159 reaction energies to 0.012 eV (1%). A finer k-mesh moved such values by under 0.01 eV on average (under 1%), and by 0.17 eV at most.", "Energies are electronic ones, extrapolated to no smearing, with no zero-point, thermal or entropy terms and no spin–orbit coupling. They hold for this slab and coverage, and the slab's size wasn't varied for this case."], "doubts": ["Some of these results are doubtful; see the notes after them."], "reacting_bonds": {"site_and_mechanism": "at an NH₂ bonded to one Si, with that group's own hydrogen, from a start that also touches an NH bonded to two Si (as the search began, since a pair that it drew together doesn't meet on the path)", "bonds_to_form": ["H154–C161", "Co160–N151"], "bonds_to_break": ["N151–H154"], "pairs_that_the_search_drew_together": ["Co160–N99"], "bonds_free_to_break_or_stay": ["Co160–C161", "Co160–C162", "Co160–C163", "Co160–C164", "Co160–C165"]}, "outcome": "Two saddles were found on the path. The path's largest rise is from the adsorbed complex to the products apart.", "values": [{"quantity": "barrier", "definition": "The energy of saddle 2 less that of the adsorbed complex. It's the path's largest rise from a minimum to a later saddle. The path itself starts 0.07 eV above the latter, and no barrier between those two was calculated.", "eV": {"r²SCAN+rVV10": 2.16, "HSE06-D3(BJ)": 2.33, "rev-vdW-DF2": 2.05, "RPBE": 2.59, "ωB97M-V on a cluster": 2.59}, "agreement": "The slab's 3 methods with dispersion span 0.28 eV, or 13% of r²SCAN+rVV10's value.", "zero_point_term_to_add_eV": {"r²SCAN+rVV10": -0.14}}, {"quantity": "saddle's energy from the gas", "definition": "The energy of saddle 2 less that of the reactants apart. It's negative where the saddle lies below the gas's level.", "eV": {"r²SCAN+rVV10": 1.59, "HSE06-D3(BJ)": 1.75, "rev-vdW-DF2": 1.58, "RPBE": 2.83, "ωB97M-V on a cluster": 2.04}, "agreement": "The slab's 3 methods with dispersion agree on the sign, and span 0.17 eV, or 11% of r²SCAN+rVV10's value. RPBE, without dispersion, has the same sign as r²SCAN+rVV10."}, {"quantity": "reverse barrier", "definition": "The energy of saddle 2 less that of the path's end. It's the largest such rise on the way back from the path's end.", "eV": {"r²SCAN+rVV10": 0.37, "HSE06-D3(BJ)": 0.33, "rev-vdW-DF2": 0.36, "RPBE": 0.57, "ωB97M-V on a cluster": null}, "agreement": "The slab's 3 methods with dispersion span 0.04 eV, or 11% of r²SCAN+rVV10's value.", "zero_point_term_to_add_eV": {"r²SCAN+rVV10": -0.12}}, {"quantity": "largest rise", "definition": "Each method's own largest rise from one state to a later one, between the reactants and the products, among the states that it calculated. In r²SCAN+rVV10 it's from the adsorbed complex to the products apart.", "eV": {"r²SCAN+rVV10": 2.32, "HSE06-D3(BJ)": 2.33, "rev-vdW-DF2": 2.05, "RPBE": 2.83, "ωB97M-V on a cluster": 2.59}, "agreement": "The slab's 3 methods with dispersion span 0.28 eV, or 12% of r²SCAN+rVV10's value.", "zero_point_term_to_add_eV": {"r²SCAN+rVV10": -0.1}}, {"quantity": "adsorption energy", "definition": "The energy of the adsorbed complex less that of the reactants apart. It's negative where the gas binds, before it reacts. Only places near the reacting sites were searched.", "eV": {"r²SCAN+rVV10": -0.57, "HSE06-D3(BJ)": -0.58, "rev-vdW-DF2": -0.47, "RPBE": 0.24, "ωB97M-V on a cluster": -0.55}, "agreement": "The slab's 3 methods with dispersion agree on the sign, and span 0.11 eV, or 19% of r²SCAN+rVV10's value. RPBE, without dispersion, has the opposite sign to r²SCAN+rVV10."}, {"quantity": "reaction energy", "definition": "The energy of the products apart less that of the reactants apart. It's negative where the step releases energy. The surface after was relaxed from this path's end, and may not be in its lowest form.", "eV": {"r²SCAN+rVV10": 1.75, "HSE06-D3(BJ)": 1.67, "rev-vdW-DF2": 1.56, "RPBE": 1.62, "ωB97M-V on a cluster": 1.76}, "agreement": "The slab's 3 methods with dispersion agree on the sign, and span 0.19 eV, or 11% of r²SCAN+rVV10's value. RPBE, without dispersion, has the same sign as r²SCAN+rVV10."}, {"quantity": "reaction energy to the lowest product found", "definition": "The same equation's energy, to the lowest product of a separate search over sites and conformers, which a learned potential proposed and DFT relaxed. No path to that product was calculated. This case's series take this value. Its route or site, before it relaxed: at an NH bonded to two Si, with that group's own hydrogen, from a start that also touches an NH₂ bonded to one Si. In it N101 is bonded to Si89, Si65 and Co160; N134 is bonded to H137, H140, Si86 and Co160; Co160 is bonded to C171, C173, N101 and N134. Its total moment in r²SCAN+rVV10 is 2.0 μB, unlike that of the surface after the step. It's the lower of the two in r²SCAN+rVV10, but in RPBE the product of the plain reaction energy lies lower.", "eV": {"r²SCAN+rVV10": 1.0, "HSE06-D3(BJ)": 0.62, "rev-vdW-DF2": 1.52, "RPBE": 1.86}, "agreement": "The slab's 3 methods with dispersion agree on the sign, and span 0.90 eV, or 90% of r²SCAN+rVV10's value. RPBE, without dispersion, has the same sign as r²SCAN+rVV10."}, {"quantity": "reaction energy before anything leaves", "definition": "The energy of the path's end less that of the reactants apart.", "eV": {"r²SCAN+rVV10": 1.22, "HSE06-D3(BJ)": 1.42, "rev-vdW-DF2": 1.22, "RPBE": 2.26, "ωB97M-V on a cluster": null}, "agreement": "The slab's 3 methods with dispersion agree on the sign, and span 0.20 eV, or 16% of r²SCAN+rVV10's value. RPBE, without dispersion, has the same sign as r²SCAN+rVV10."}, {"quantity": "desorption energy of what leaves", "definition": "The energy of the products apart less that of the path's end. It includes the surface's relaxation afterwards, and no barrier to it was searched for.", "eV": {"r²SCAN+rVV10": 0.53, "HSE06-D3(BJ)": 0.25, "rev-vdW-DF2": 0.33, "RPBE": -0.64, "ωB97M-V on a cluster": null}, "agreement": "The slab's 3 methods with dispersion agree on the sign, and span 0.28 eV, or 53% of r²SCAN+rVV10's value. RPBE, without dispersion, has the opposite sign to r²SCAN+rVV10.", "zero_point_term_to_add_eV": {"r²SCAN+rVV10": -0.08}}], "rate_constants": {"about": "log₁₀ of rates in s⁻¹ over one saddle at one site, by harmonic transition-state theory. Each takes its method's energies, and r²SCAN+rVV10's quantum vibrations of the atoms that the zero-point terms cover, with those under 50 cm⁻¹ raised to that. The spread is that of the methods with dispersion. It isn't the whole error, since tunnelling, other paths, anharmonic motion and the other atoms' entropy are left out. None is given where a barrier is too low for the theory, or from a molecule that the method binds by under 3kT. They haven't been checked against measurements, and aren't rates of growth or etching.", "tables": [{"of": "From the adsorbed complex over saddle 2. The molecule can desorb instead, so this doesn't rank gases by how readily they react. The products lie above this saddle, so the whole step can be far slower.", "rates": [{"celsius": 100, "log10_per_second": {"r²SCAN+rVV10": -14.8, "HSE06-D3(BJ)": -17.1, "rev-vdW-DF2": -13.3, "RPBE": null, "ωB97M-V on a cluster": -20.7}, "spread_in_decades": 7.4}, {"celsius": 200, "log10_per_second": {"r²SCAN+rVV10": -9.0, "HSE06-D3(BJ)": -10.8, "rev-vdW-DF2": -7.9, "RPBE": null, "ωB97M-V on a cluster": -13.7}, "spread_in_decades": 5.8}, {"celsius": 300, "log10_per_second": {"r²SCAN+rVV10": -5.3, "HSE06-D3(BJ)": -6.8, "rev-vdW-DF2": -4.3, "RPBE": null, "ωB97M-V on a cluster": -9.1}, "spread_in_decades": 4.8}, {"celsius": 400, "log10_per_second": {"r²SCAN+rVV10": -2.6, "HSE06-D3(BJ)": -3.9, "rev-vdW-DF2": -1.8, "RPBE": null, "ωB97M-V on a cluster": -5.9}, "spread_in_decades": 4.1}]}, {"of": "Backwards from the path's end over saddle 2. The molecule can desorb instead, so this doesn't rank gases by how readily they react.", "rates": [{"celsius": 100, "log10_per_second": {"r²SCAN+rVV10": 9.4, "HSE06-D3(BJ)": 9.9, "rev-vdW-DF2": 9.5, "RPBE": null}, "spread_in_decades": 0.5}, {"celsius": 200, "log10_per_second": {"r²SCAN+rVV10": 10.2, "HSE06-D3(BJ)": 10.6, "rev-vdW-DF2": 10.3, "RPBE": null}, "spread_in_decades": 0.4}, {"celsius": 300, "log10_per_second": {"r²SCAN+rVV10": 10.7, "HSE06-D3(BJ)": 11.0, "rev-vdW-DF2": 10.7, "RPBE": null}, "spread_in_decades": 0.3}, {"celsius": 400, "log10_per_second": {"r²SCAN+rVV10": 11.0, "HSE06-D3(BJ)": null, "rev-vdW-DF2": 11.1, "RPBE": null}}]}]}, "notes": ["Where two minima follow each other on the path, the saddle between them wasn't located. They can differ in conformation or in bonding.", "ωB97M-V on a cluster gave no energy for the path's end. A closed shell or a doublet on the cluster can't stand for the slab's spin."], "states": {"about": "All of these are r²SCAN+rVV10's, unless a key names another method. An atom's number is its place in the cell, and a bonded neighbour is any atom within about 1.3 times the sum of the covalent radii, which at a saddle can be a mere contact. Energies count from the surface before the step, with any arriving gas far away. An imaginary wavenumber is from DFT's curvature along a direction that the optimiser's model gave, so its size is a lower limit. Stiff vibrations are the harmonic ones above 1300 cm⁻¹, of the atoms around the reacting bonds alone. A slab's gap and edges are those of the whole thin slab at its k-points, surface states and underside included, so they aren't the material's own. Where a molecule has no bound empty level, its LUMO is a state of its box. The dipole is the whole cell's, and is positive where its positive end is on top.", "in_order": [{"state": "the surface before the step", "is": "a minimum", "lengths_Å": {"N151–H154": 1.01}, "stiff_vibrations_per_cm": [1536, 3419, 3523, 3623], "bonded_neighbours_Å": {"N99": "H132 1.02, Si72 1.71, Si85 1.71", "N151": "H157 1.01, H154 1.01, Si91 1.73", "H154": "N151 1.01"}, "bader_charges_e": {"N99": -2.03, "N151": -1.57, "H154": 0.36}, "gap_eV": {"r²SCAN+rVV10": 3.73, "HSE06-D3(BJ)": 4.21}, "band_edges_from_the_vacuum_eV": {"r²SCAN+rVV10": {"highest_filled": -4.25, "lowest_empty": -0.52}, "HSE06-D3(BJ)": {"highest_filled": -4.84, "lowest_empty": -0.63}}, "dipole_e_Å": 0.76}, {"state": "the arriving gas", "is": "a molecule of CoC₇H₅O₂", "lengths_Å": {"Co160–C161": 2.09, "Co160–C162": 2.05, "Co160–C163": 2.09, "Co160–C164": 2.09, "Co160–C165": 2.06}, "bonded_neighbours_Å": {"Co160": "C171 1.71, C173 1.71, C162 2.05, C165 2.06, C164 2.09, C161 2.09, C163 2.09", "C161": "H166 1.08, C165 1.42, C162 1.42, Co160 2.09", "C162": "H167 1.08, C161 1.42, C163 1.44, Co160 2.05", "C163": "H168 1.08, C164 1.40, C162 1.44, Co160 2.09", "C164": "H169 1.08, C163 1.40, C165 1.44, Co160 2.09", "C165": "H170 1.08, C161 1.42, C164 1.44, Co160 2.06"}, "bader_charges_e": {"Co160": 0.68, "C161": -0.09, "C162": -0.12, "C163": -0.1, "C164": -0.1, "C165": -0.12}, "homo_lumo_gap_eV": {"r²SCAN+rVV10": 3.02, "HSE06-D3(BJ)": 4.43}}, {"state": "the adsorbed complex", "is": "a minimum off the path, the lowest that was found with the gas whole, which may lie at another site", "energy_eV": -0.57, "lengths_Å": {"Co160–C161": 2.09, "Co160–C162": 2.05, "Co160–C163": 2.09, "Co160–C164": 2.09, "Co160–C165": 2.07, "C173–H146": 2.67, "C173–H154": 2.7}, "bonded_neighbours_Å": {"H146": "N142 1.01", "H154": "N151 1.01", "Co160": "C173 1.71, C171 1.72, C162 2.05, C165 2.07, C164 2.09, C161 2.09, C163 2.09", "C161": "H166 1.08, C165 1.41, C162 1.42, Co160 2.09", "C162": "H167 1.08, C161 1.42, C163 1.44, Co160 2.05", "C163": "H168 1.08, C164 1.40, C162 1.44, Co160 2.09", "C164": "H169 1.08, C163 1.40, C165 1.44, Co160 2.09", "C165": "H170 1.08, C161 1.41, C164 1.44, Co160 2.07", "C173": "O174 1.15, Co160 1.71"}, "bader_charges_e": {"H146": 0.37, "H154": 0.37, "Co160": 0.68, "C161": -0.08, "C162": -0.12, "C163": -0.1, "C164": -0.11, "C165": -0.12, "C173": 0.94, "sum over the atoms from the gas": -0.02}, "gap_eV": {"r²SCAN+rVV10": 2.02, "HSE06-D3(BJ)": 3.5}, "dipole_e_Å": 0.85}, {"state": "the path's start", "is": "a minimum", "energy_eV": -0.5, "lengths_Å": {"H154–C161": 3.2, "Co160–N151": 3.74, "N151–H154": 1.01, "Co160–N99": 5.91, "Co160–C161": 2.09, "Co160–C162": 2.09, "Co160–C163": 2.05, "Co160–C164": 2.09, "Co160–C165": 2.06}}, {"state": "saddle 1", "is": "a saddle", "energy_eV": 0.67, "lengths_Å": {"H154–C161": 2.19, "Co160–N151": 2.48, "N151–H154": 1.02, "Co160–N99": 4.2, "Co160–C161": 2.7, "Co160–C162": 2.7, "Co160–C163": 2.15, "Co160–C164": 1.98, "Co160–C165": 2.15}, "angles_deg": {"N151–H154–C161": 150, "Co160–C161–H154": 59, "H154–N151–Co160": 77, "C161–Co160–N151": 73, "C162–Co160–N151": 72, "C163–Co160–N151": 100, "C164–Co160–N151": 128, "C165–Co160–N151": 102}, "imaginary_wavenumber_per_cm": 87, "bonded_neighbours_Å": {"N99": "H132 1.02, Si85 1.71, Si72 1.71", "N151": "H154 1.02, H157 1.02, Si91 1.76", "H154": "N151 1.02", "Co160": "C173 1.72, C171 1.72, C164 1.98, C163 2.15, C165 2.15", "C161": "H166 1.08, C162 1.37, C165 1.46", "C162": "H167 1.08, C161 1.37, C163 1.46", "C163": "H168 1.08, C164 1.42, C162 1.46, Co160 2.15", "C164": "H169 1.08, C163 1.42, C165 1.42, Co160 1.98", "C165": "H170 1.08, C164 1.42, C161 1.46, Co160 2.15"}, "bader_charges_e": {"N99": -2.01, "N151": -1.58, "H154": 0.37, "Co160": 0.76, "C161": -0.07, "C162": -0.06, "C163": -0.14, "C164": -0.1, "C165": -0.15}, "gap_eV": {"r²SCAN+rVV10": 1.58, "HSE06-D3(BJ)": 3.19}, "dipole_e_Å": 0.46}, {"state": "intermediate 1", "is": "a minimum", "energy_eV": 0.57, "lengths_Å": {"H154–C161": 2.2, "Co160–N151": 2.12, "N151–H154": 1.02, "Co160–N99": 3.85, "Co160–C161": 2.89, "Co160–C162": 2.9, "Co160–C163": 2.23, "Co160–C164": 1.97, "Co160–C165": 2.21}}, {"state": "intermediate 2", "is": "a minimum", "energy_eV": 0.61, "lengths_Å": {"H154–C161": 2.17, "Co160–N151": 2.0, "N151–H154": 1.03, "Co160–N99": 3.53, "Co160–C161": 3.03, "Co160–C162": 3.38, "Co160–C163": 2.93, "Co160–C164": 2.18, "Co160–C165": 2.15}}, {"state": "saddle 2", "is": "a saddle", "energy_eV": 1.59, "lengths_Å": {"H154–C161": 1.24, "Co160–N151": 1.91, "N151–H154": 1.54, "Co160–N99": 3.45, "Co160–C161": 2.9, "Co160–C162": 3.31, "Co160–C163": 2.89, "Co160–C164": 2.13, "Co160–C165": 2.1}, "angles_deg": {"N151–H154–C161": 146, "Co160–C161–H154": 58, "H154–N151–Co160": 92, "C161–Co160–N151": 63, "C162–Co160–N151": 72, "C163–Co160–N151": 94, "C164–Co160–N151": 114, "C165–Co160–N151": 88}, "imaginary_wavenumber_per_cm": 714, "bonded_neighbours_Å": {"N99": "H132 1.02, Si85 1.71, Si72 1.71", "N151": "H157 1.02, Si91 1.75, Co160 1.91", "H154": "C161 1.24", "Co160": "C173 1.72, C171 1.75, C165 2.10, C164 2.13, N151 1.91", "C161": "H166 1.09, H154 1.24, C162 1.44, C165 1.50", "C162": "H167 1.08, C163 1.37, C161 1.44", "C163": "H168 1.08, C162 1.37, C164 1.43", "C164": "H169 1.08, C165 1.43, C163 1.43, Co160 2.13", "C165": "H170 1.08, C164 1.43, C161 1.50, Co160 2.10"}, "bader_charges_e": {"N99": -2.01, "N151": -1.6, "H154": 0.25, "Co160": 0.82, "C161": -0.12, "C162": -0.03, "C163": -0.05, "C164": -0.09, "C165": -0.15}, "gap_eV": {"r²SCAN+rVV10": 1.36, "HSE06-D3(BJ)": 2.56}, "dipole_e_Å": 0.52}, {"state": "the path's end", "is": "a minimum", "energy_eV": 1.22, "lengths_Å": {"H154–C161": 1.09, "Co160–N151": 1.83, "N151–H154": 2.73, "Co160–N99": 3.9, "Co160–C161": 2.95, "Co160–C162": 3.22, "Co160–C163": 2.8, "Co160–C164": 2.02, "Co160–C165": 2.02}, "bonded_neighbours_Å": {"N99": "H132 1.02, Si72 1.71, Si85 1.71", "N151": "H157 1.02, Si91 1.74, Co160 1.83", "H154": "C161 1.09", "Co160": "C173 1.70, C171 1.80, C164 2.02, C165 2.02, N151 1.83", "C161": "H154 1.09, H166 1.10, C162 1.50, C165 1.52", "C162": "H167 1.08, C163 1.35, C161 1.50", "C163": "H168 1.08, C162 1.35, C164 1.46", "C164": "H169 1.08, C165 1.44, C163 1.46, Co160 2.02", "C165": "H170 1.08, C164 1.44, C161 1.52, Co160 2.02"}, "bader_charges_e": {"N99": -2.01, "N151": -1.58, "H154": 0.04, "Co160": 0.86, "C161": 0.05, "C162": -0.04, "C163": -0.04, "C164": -0.11, "C165": -0.12}, "gap_eV": {"r²SCAN+rVV10": 1.06, "HSE06-D3(BJ)": 2.37}, "dipole_e_Å": 0.57}, {"state": "the surface after the step", "is": "a minimum", "lengths_Å": {"Co160–N151": 1.75, "Co160–N99": 3.66}, "stiff_vibrations_per_cm": [3385, 3510], "bonded_neighbours_Å": {"N99": "H132 1.01, Si72 1.71, Si85 1.71", "N151": "H157 1.02, Co160 1.75, Si91 1.75", "Co160": "C171 1.70, C173 1.70, N151 1.75"}, "bader_charges_e": {"N99": -2.01, "N151": -1.58, "Co160": 0.75}, "gap_eV": {"r²SCAN+rVV10": 1.32, "HSE06-D3(BJ)": 2.82}, "band_edges_from_the_vacuum_eV": {"r²SCAN+rVV10": {"highest_filled": -4.88, "lowest_empty": -3.56}, "HSE06-D3(BJ)": {"highest_filled": -5.3, "lowest_empty": -2.49}}, "dipole_e_Å": 0.23}, {"state": "the leaving gas", "is": "a molecule of C₅H₆", "lengths_Å": {"H154–C161": 1.1}, "bonded_neighbours_Å": {"H154": "C161 1.10", "C161": "H166 1.10, H154 1.10, C165 1.50, C162 1.50", "C162": "H167 1.08, C163 1.35, C161 1.50", "C163": "H168 1.08, C162 1.35, C164 1.46", "C164": "H169 1.08, C165 1.35, C163 1.46", "C165": "H170 1.08, C164 1.35, C161 1.50"}, "bader_charges_e": {"H154": 0.03, "C161": 0.02, "C162": -0.05, "C163": -0.04, "C164": -0.04, "C165": -0.05}, "homo_lumo_gap_eV": {"r²SCAN+rVV10": 4.15, "HSE06-D3(BJ)": 5.0}}]}, "structures": {"about": "Positions in Å of the reacting groups and the atoms that hold them, with the vacuum along +z. The slab is periodic in its plane, so two bonded atoms may be printed a cell apart. The minima and saddles are r²SCAN+rVV10's.", "the path's start": "Si72 -1.16 2.41 11.56; Si85 1.54 2.20 13.02; Si91 1.14 5.15 13.02; N99 -0.16 2.42 12.94; H132 -0.49 3.09 13.63; N151 0.14 5.08 14.42; H154 0.62 4.90 15.29; H157 -0.56 5.80 14.52; Co160 1.59 5.17 17.87; C161 2.55 6.81 16.99; C162 1.19 7.10 17.18; C163 0.90 6.97 18.59; C164 2.10 6.63 19.27; C165 3.11 6.50 18.28; H166 3.08 6.78 16.06; H167 0.47 7.35 16.41; H168 -0.07 7.10 19.04; H169 2.21 6.47 20.33; H170 4.13 6.21 18.46; C171 0.13 4.27 17.95; O172 -0.85 3.66 18.01; C173 2.52 3.78 17.50; O174 3.15 2.85 17.25", "saddle 1": "Si72 -1.16 2.41 11.56; Si85 1.55 2.21 13.02; Si91 1.16 5.15 13.01; N99 -0.14 2.42 12.94; H132 -0.53 2.98 13.70; N151 0.19 5.25 14.48; H154 0.76 5.80 15.11; H157 -0.63 5.83 14.28; Co160 -0.39 4.30 16.70; C161 1.51 6.17 17.13; C162 0.34 6.86 17.08; C163 -0.67 6.11 17.81; C164 -0.02 5.04 18.49; C165 1.27 4.95 17.90; H166 2.44 6.42 16.63; H167 0.15 7.77 16.51; H168 -1.67 6.47 18.02; H169 -0.41 4.44 19.30; H170 2.04 4.25 18.19; C171 -2.06 3.91 16.49; O172 -3.17 3.62 16.57; C173 -0.01 2.62 16.67; O174 0.19 1.50 16.86", "saddle 2": "Si72 -1.16 2.40 11.55; Si85 1.55 2.21 13.02; Si91 1.15 5.16 13.06; N99 -0.14 2.40 12.93; H132 -0.54 2.98 13.67; N151 0.19 5.26 14.52; H154 1.20 6.10 15.32; H157 -0.65 5.79 14.28; Co160 -0.05 4.04 15.97; C161 1.92 6.15 16.33; C162 1.07 6.90 17.23; C163 0.34 6.05 18.02; C164 0.79 4.71 17.81; C165 1.77 4.73 16.77; H166 2.88 6.54 16.01; H167 0.94 7.97 17.18; H168 -0.44 6.33 18.71; H169 0.64 3.92 18.53; H170 2.56 3.99 16.68; C171 -1.79 3.93 16.07; O172 -2.88 3.85 16.44; C173 0.01 2.46 16.63; O174 0.06 1.38 17.02", "the path's end": "Si72 -1.16 2.41 11.56; Si85 1.54 2.22 13.03; Si91 1.17 5.18 13.06; N99 -0.15 2.43 12.94; H132 -0.53 3.04 13.66; N151 0.15 5.28 14.46; H154 2.42 6.32 15.57; H157 -0.68 5.80 14.14; Co160 -0.15 4.65 16.14; C161 2.38 6.08 16.63; C162 1.56 7.05 17.42; C163 0.64 6.42 18.16; C164 0.71 4.98 17.94; C165 1.71 4.74 16.93; H166 3.43 6.09 16.97; H167 1.72 8.12 17.38; H168 -0.08 6.89 18.82; H169 0.43 4.27 18.70; H170 2.30 3.83 16.90; C171 -1.82 5.17 16.55; O172 -2.78 5.51 17.08; C173 -0.35 3.01 16.59; O174 -0.46 1.90 16.88"}, "notes_on_the_results": {"doubts": ["This path's product lies 0.8 eV above the lowest that was found in r²SCAN+rVV10, so the rise to it is this path's alone, and the step's may be far lower."]}, "run_times": ["search for the step's paths with the learned potential PET-MAD and D3(BJ) (174 atoms): 9,756 s on 16 vCPUs (AMD EPYC).", "first guesses at the step's saddles with the learned potential PET-MAD and D3(BJ) (174 atoms): 971 s on 16 vCPUs (AMD EPYC).", "searches for saddles and their ends with a learned potential, and not DFT, 3 runs (174 atoms): 23 to 547 s each on one shared H100.", "turning groups about their bonds, with no energies: 5 s on 4 vCPUs (AMD EPYC).", "relaxations with a learned potential, and not DFT, 2 runs (163 to 174 atoms): 47 to 83 s each on one shared H100.", "checks of the proposed structures with the learned potential PET-MAD and D3(BJ), 2 runs (174 atoms): 87 to 2,802 s each on 8 vCPUs (AMD EPYC, Intel Xeon).", "r²SCAN+rVV10 relaxation in our DFT code, with the learned potential PET-MAD choosing the steps, 18 runs (159 to 174 atoms): 39 to 678 s each on 16 vCPUs (AMD EPYC, Intel Xeon).", "r²SCAN+rVV10 single point in our DFT code, with a search for lower electronic states, 20 runs (159 to 174 atoms): 52 to 355 s each on 16 vCPUs (AMD EPYC, AMD EPYC 9755, Intel Xeon, Intel Xeon 6975P-C).", "r²SCAN+rVV10 relaxation of a molecule in our DFT code, with the learned potential PET-MAD choosing the steps, 4 runs (11 to 15 atoms): 32 to 126 s each on 8 vCPUs (AMD EPYC, Intel Xeon).", "r²SCAN+rVV10 single point of a molecule in our DFT code, with a search for lower electronic states, 3 runs (11 to 15 atoms): 53 to 58 s each on 8 vCPUs (AMD EPYC, Intel Xeon).", "r²SCAN+rVV10 search for saddles and their ends in our DFT code, with the learned potential PET-MAD choosing the steps, 3 runs (174 atoms): 1,676 to 2,258 s each on 16 vCPUs (AMD EPYC, Intel Xeon).", "search for the lowest product with the learned potential PET-MAD and D3(BJ) (174 atoms): 542 s on 16 vCPUs (Intel Xeon).", "rev-vdW-DF2 single point in our DFT code, with a search for lower electronic states, 2 runs (159 to 163 atoms): 59 to 245 s each on 16 vCPUs (AMD EPYC, Intel Xeon).", "RPBE single point in our DFT code, with a search for lower electronic states, 2 runs (159 to 163 atoms): 32 to 83 s each on 16 vCPUs (AMD EPYC).", "HSE06-D3(BJ) single point in our DFT code, with a search for lower electronic states (163 atoms): 18 s on one H100.", "ωB97M-V single point in our DFT code, with a search for lower electronic states (163 atoms): 59 s on one H100.", "rev-vdW-DF2 single point of a molecule in our DFT code, with a search for lower electronic states, 2 runs (11 to 15 atoms): 21 to 26 s each on 8 vCPUs (AMD EPYC, AMD EPYC 9755).", "RPBE single point of a molecule in our DFT code, with a search for lower electronic states, 2 runs (11 to 15 atoms): 12 to 24 s each on 8 vCPUs (AMD EPYC, Intel Xeon).", "HSE06-D3(BJ) single point of a molecule in our DFT code, with a search for lower electronic states (15 atoms): 13 s on one H100.", "HSE06-D3(BJ) single point of a molecule in our DFT code, with a search for lower electronic states (11 atoms): 55 s on 8 vCPUs (AMD EPYC 9755).", "HSE06-D3(BJ) single point in our DFT code, with a search for lower electronic states (159 atoms): 16 s on one H200.", "rev-vdW-DF2 single points on 5 structures in our DFT code, with a search for lower electronic states (174 atoms): 618 s on 16 vCPUs (AMD EPYC 9755).", "RPBE single points on 5 structures in our DFT code, with a search for lower electronic states (174 atoms): 293 s on 16 vCPUs (AMD EPYC).", "HSE06-D3(BJ) single points on 5 structures in our DFT code, with a search for lower electronic states (174 atoms): 167 s on one H100.", "r²SCAN+rVV10 force constants by finite differences in our DFT code, 6 runs (159 to 174 atoms): 357 to 2,971 s each on 16 vCPUs (AMD EPYC, Intel Xeon Platinum 8175M).", "r²SCAN+rVV10 force constants by finite differences in our DFT code, 2 runs (11 to 15 atoms): 325 to 421 s each on 8 vCPUs (AMD EPYC, Intel Xeon).", "single points of a molecule or a capped cluster in HSE06-D3(BJ), ωB97M-V, r²SCAN+rVV10, in a triple-zeta basis, in our DFT code, 7 runs (11 to 32 atoms): 6 to 138 s each on 8 vCPUs (AMD EPYC 9755)."]}